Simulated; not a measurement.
{"step": "CH3CH(CH)OH* → CH3C(CH)OH* + H*", "face": "Rh(111)", "about": "Part of a network of reactions for the thermal atomic layer deposition of Rh on itself. The slab was cut from the crystal at rev-vdW-DF2's lattice (a = 3.811 Å), and is 6.6 Å thick, with its lowest 50% of atoms held. In rev-vdW-DF2's tests of this slab with Cl, CO and an adatom, a finer k-mesh than the energies' moved an energy of adsorption by up to 0.01 eV (0.6%), a wider cell (where the site was the same) by 0.04 eV (2.1%), and more held layers by 0.06 eV (3.0%), where the percentages are of those energies' mean size. The clean slab has no moment in rev-vdW-DF2, but r²SCAN+rVV10 has a magnetic state that is 3 meV an atom lower, which isn't used.", "method": "Plane-wave PAW DFT in our DFT code. rev-vdW-DF2 made the structures and vibrations, from starts that learned potentials proposed, and r²SCAN+rVV10, optB88-vdW and RPBE are single points on those structures. optB88-vdW is close kin to rev-vdW-DF2, so their agreement shows little, and RPBE has no dispersion, so it binds large fragments too weakly. A star marks what is adsorbed. Each fragment is alone in its cell on a clean face, where a film that grows is crowded and rough. Energies are electronic, with no zero-point energy unless they say so. The slab is Rh64, with its lowest 32 atoms held, in a cell of 1.01 nm² by 25 Å, with a dipole correction. Its k-mesh is 2×2 shifted for structures and 3×3 shifted for energies, which are extrapolated from a Gaussian smearing of 0.2 eV. Each energy had a search for lower electronic states. rev-vdW-DF2's also tested for a magnet, and the other methods have spin only where it found one. Wavenumbers are with the slab held still, so by the reduced mass the stretch of a bond to one of its atoms is too low, by up to about half where that atom is much the lighter. Reactants and products are each at their lowest found, and apart, from runs that aren't among those timed here. Atoms count as bonded within 1.22 times the sum of their covalent radii plus 0.1 Å, and hollows of different stacking aren't told apart.", "search": "The learned potential PET-MAD began 18 scans and 40 guesses with the bonds half made, and refined the lowest, which it also tried at 24 other places. Another learned potential climbed from 32 copies of the lowest tops. DFT tried 4 of the lowest paths, and a lower one may exist. Moves between sites and conformers are taken to be faster than the step. One calculator jumped between all these structures, which is the likely cause of any warning on its trajectory's energy.", "known_errors": ["Against 15 barriers of small molecules on Ru, Rh, Ir and NiAl, derived from measurements (three are those of functionals that match molecular beams, one of them RPBE), the mean absolute error was 0.41 eV (46% of the mean size) in rev-vdW-DF2, 0.50 (55%) in r²SCAN+rVV10, 0.35 (39%) in optB88-vdW and 0.16 (18%) in RPBE. On average rev-vdW-DF2 put the 7 from the gas 0.56 eV (77%) too low, the 5 splittings on the surface 0.29 eV (31%) too low and the 3 recombinations 0.28 eV (22%) too high. In rev-vdW-DF2, 29 differences between them of over 0.2 eV (0.87 on average) were 58% off, and 86% had the right sign. So rev-vdW-DF2 missed our pass mark (0.2 eV and 25%, with differences under 50% off and 85% right in sign). RPBE met it. Trends between faces are barely tested. No measured case had a halogen, a precursor or a large ligand, or was on Mo or a silicide.", "A random 162 steps were searched again on PET-MAD alone, about three times as hard and from another seed. In rev-vdW-DF2 its top was over 0.1 eV lower (about 14% of a typical barrier) in 24, and that much higher in 11. Only 10 of the lower ones were converged saddles that lead to the products, and those were at most 0.5 eV lower.", "As a test of the program alone, VASP made r²SCAN+rVV10 single points on the same structures for 1099 steps of smaller fragments without spin. Its barriers differed from our DFT code's by a mean 0.004 eV (0.6% of their mean size), and by at most 0.03."], "outcome": "The top is a saddle that was converged on DFT's forces, with a negative curvature along its mode. DFT relaxations from its two sides gave the structures before and after it. Those could stop at 0.05 eV/Å, so either may be a shelf and no true minimum.", "top_above_the_reactants_eV": {"rev-vdW-DF2": 0.46, "r²SCAN+rVV10": 0.5, "optB88-vdW": 0.54, "RPBE": 0.47, "range": "0.08 eV, 16% of their mean size (0.08 eV without RPBE)"}, "reaction_energy_eV": {"rev-vdW-DF2": -0.32, "r²SCAN+rVV10": -0.43, "optB88-vdW": -0.21, "RPBE": -0.15, "range": "0.28 eV, 101% of their mean size (0.22 eV without RPBE)", "signs": "agree"}, "rates": {"about": "By transition-state theory, at kT/h over the highest in free energy of the top and the two sides, with no tunnelling, diffusion or count of equivalent paths. Where two fragments meet, a constant is per site, and is to be multiplied by both coverages. The adsorbate's atoms vibrate harmonically on a rigid slab, with imaginary modes and those under 50 cm⁻¹ raised to that, which understates the entropy of what is loosely bound.", "°C": [200, 300, 400], "forward": {"rev-vdW-DF2_zero_point_change_to_the_top_eV": -0.17, "rev-vdW-DF2_prefactor_over_the_top_at_300_°C_per_s": "1.0e+13", "log10_rate_constant_per_s": {"rev-vdW-DF2": [9.9, 10.5, 11.0], "r²SCAN+rVV10": [9.4, 10.1, 10.6], "optB88-vdW": [9.0, 9.8, 10.4], "RPBE": [9.8, 10.4, 10.9], "range": [0.9, 0.7, 0.6], "range_without_RPBE": [0.9, 0.7, 0.6]}}, "backward": {"rev-vdW-DF2_zero_point_change_to_the_top_eV": -0.02, "rev-vdW-DF2_prefactor_over_the_top_at_300_°C_per_s": "2.0e+13", "log10_rate_constant_per_s": {"rev-vdW-DF2": [5.2, 6.6, 7.7], "r²SCAN+rVV10": [3.5, 5.3, 6.5], "optB88-vdW": [5.5, 6.9, 7.9], "RPBE": [6.9, 8.1, 8.9], "range": [3.4, 2.8, 2.4], "range_without_RPBE": [2.0, 1.6, 1.4]}}}, "in_rev-vdW-DF2": {"apart": {"CH3CH(CH)OH*": "C to 2 Rh; O to 1 Rh", "CH3C(CH)OH*": "C to 3 Rh; C to 1 Rh; O to 1 Rh", "H*": "H to 3 Rh"}, "along_the_path": {"before": {"eV_against_the_top_on_the_structures_mesh": -0.22, "parting_C3–H4_Å": 1.18, "bonded": "C to 2 Rh; H to 1 Rh"}, "top": {"eV_against_the_top_on_the_structures_mesh": 0.0, "parting_C3–H4_Å": 1.57, "bonded": "C to 2 Rh; C to 1 Rh; H to 1 Rh"}, "after": {"eV_against_the_top_on_the_structures_mesh": -0.65, "parting_C3–H4_Å": 2.67, "bonded": "C to 2 Rh; C to 1 Rh; H to 3 Rh"}}, "at_the_top": {"bonds_to_the_slab_Å": {"C1–Rh(s)": [2.03, 2.05], "C3–Rh(s)": [2.35], "H4–Rh(s)": [1.61]}, "own_bonds_Å": {"C1–C3": 1.49, "C3–C5": 1.52, "C3–O9": 1.38}, "bader_charge_e": -0.1, "bader_charges_e": {"C1": -0.24, "C3": 0.49, "C5": 0.04, "O9": -1.05}, "work_function_eV": {"clean": 5.43, "with_it": 5.02}, "d_band_centre_of_the_bonded_atoms_when_clean_eV": -1.77, "largest_move_of_a_slab_atom_Å": 0.11, "wavenumbers_cm-1": "754i 74 105 126 227 232 246 346 442 481 505 549 579 635 825 948 991 1068 1076 1170 1318 1350 1414 1423 1952 2844 2931 3003 3028 3381", "structure_Å": "C1 0.00 0.00 1.61; H2 0.00 -0.86 2.32; C3 0.04 1.30 2.33; H4 -0.23 2.67 1.59; C5 -1.12 1.58 3.27; H6 -1.03 2.57 3.73; H7 -2.08 1.51 2.73; H8 -1.10 0.82 4.07; O9 1.23 1.58 2.96; H10 1.95 1.19 2.42; Rh(s) -1.33 -0.29 0.10; Rh(s) 1.36 -0.29 0.11; Rh(s) 0.01 2.09 0.11"}}, "run_times": ["a search for a fragment's poses with the learned potential PET-MAD (74 atoms): 555 s on 16 vCPUs (AMD EPYC).", "a search for a step's saddles with the learned potential PET-MAD (74 atoms): 1,056 s on 16 vCPUs (AMD EPYC).", "rev-vdW-DF2 search for a saddle and its ends in our DFT code, with the learned potential PET-MAD choosing the steps, 2 runs (74 atoms): 696 to 959 s each on 16 vCPUs (AMD EPYC).", "rev-vdW-DF2 relaxation of a slab in our DFT code (64 atoms): 27 s on 16 vCPUs (AMD EPYC).", "rev-vdW-DF2 single point on a slab in our DFT code, with a search for lower electronic states, 3 runs (64 to 74 atoms): 18 to 348 s each on 16 vCPUs (AMD EPYC).", "r²SCAN+rVV10 single point on a slab in our DFT code, with a search for lower electronic states, 2 runs (64 to 74 atoms): 101 to 178 s each on 16 vCPUs (AMD EPYC).", "optB88-vdW single point on a slab in our DFT code, with a search for lower electronic states, 2 runs (64 to 74 atoms): 40 to 69 s each on 16 vCPUs (AMD EPYC).", "RPBE single point on a slab in our DFT code, with a search for lower electronic states, 2 runs (64 to 74 atoms): 29 to 57 s each on 16 vCPUs (AMD EPYC).", "searches for saddles and their ends with a learned potential, and not DFT (74 atoms): 11 s on one shared H100.", "rev-vdW-DF2 force constants of an adsorbate by finite differences in our DFT code, 2 runs (74 atoms): 498 to 521 s each on 16 vCPUs (AMD EPYC)."]}